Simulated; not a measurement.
{"formula": "In5Ga6", "space_group": "C2/m", "property": "Bader charges", "method": {"name": "r²SCAN, with Bader's analysis of the density", "program": "our DFT code", "known_error": "In our tests on over 100 crystals, our DFT code's and VASP's mean charges of an element differed by 0.01 e in the median, and by about 0.3 e at most, in perchlorates, where our DFT code's match a calculation with all the electrons."}, "notes": ["Sites are numbered by element in the order of the structure's list, and are given only where an element's atoms differ by 0.05 e or more.", "A Bader charge is not an oxidation state: in a salt it's usually smaller, and in an alloy it also counts how the atoms share the space.", "Our own script averages the atoms' charges, and gives any maximum of the density on a bond between two like atoms of a non-metal or metalloid to those atoms.", "Electrons between the atoms, as in an electride, count as an atom's unless the density has a maximum there."], "values": {"mean_charges_e": {"In": 0.2, "Ga": -0.16}, "charges_of_unlike_sites_e": {"In1": 0.2, "In2": 0.15, "In3": 0.25}, "mean_basin_volumes_Å3": {"In": 24.1, "Ga": 20.5}}, "structure": {"cell": {"a": 6.376, "b": 11.45, "c": 7.025, "beta": 108.57}, "sites": [["In", "2a", 0, 0, 0], ["In", "4g", 0, 0.2745, 0], ["In", "4h", 0, 0.1443, 0.5], ["Ga", "4i", 0.3459, 0, 0.7878], ["Ga", "8j", 0.1547, 0.3769, 0.6845]], "relaxed_in": "r²SCAN", "starting_structure": "a calculated one from the Alexandria database"}, "ground_state": {"method": "r²SCAN", "program": "our DFT code", "energy_above_hull_meV_per_atom": 75, "magnetic_order": "none"}, "run_times": {"this_property": ["Our DFT code, r²SCAN single point with Bader charges (11 atoms, 448 k-points): 12 s on 16 vCPUs (AMD EPYC)."]}}